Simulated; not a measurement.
{"formula": "Zr4Ir2N", "space_group": "Fd-3m", "property": "Mössbauer parameters", "of": {"nucleus": "193Ir"}, "method": {"name": "r²SCAN", "program": "dft", "known_error": "These runs use's own PAW data, which differ from the ground state's."}, "notes": ["Spin–orbit coupling is left out, which can move the gradients at and beside Ir. In our tests it moved some heavy elements' by next to nothing, and Bi's in Bi₂Se₃ by over half."], "structure": {"origin_choice": 2, "cell": {"a": 12.423}, "sites": [["Zr", "16c", 0, 0, 0], ["Zr", "48f", 0.4414, 0.125, 0.125], ["Ir", "32e", 0.2159, 0.2159, 0.2159], ["N", "16d", 0.5, 0.5, 0.5]], "relaxed_in": "r²SCAN", "starting_structure": "a calculated one from the Materials Project"}, "values": {"sites": {"Ir": {"isomer_shift_mm_per_s": 1.77, "quadrupole_splitting_mm_per_s": 1.58, "Vzz_1e21_V_per_m2": 10.2, "asymmetry": 0, "Vzz_axis": "along ⟨111⟩"}}}, "ground_state": {"method": "r²SCAN", "program": "dft", "energy_above_hull_meV_per_atom": 0, "magnetic_order": "none"}, "notes_on_the_results": {"notes": ["The parameters are for atoms at rest. Velocities are for the γ ray of 73 keV. The splitting has the sign of eQVzz, for the ground level's tabulated quadrupole moment Q of +751 mb (Stone, IAEA, INDC(NDS)-0833, 2021).", "By Löwdin's projections in the DFT code, Ir's d orbitals hold 7.98 electrons, and dxy + dx²−y² − (dxz + dyz)/2 − dz² is +0.06, with z along the axis of Vzz. These counts move charge from anions to cations, so they compare only between sites with like neighbours, and to about 0.03 electron. A positive imbalance makes Vzz more positive, but uneven p orbitals, which aren't counted, often outweigh it.", "The isomer shift is against Ir metal, from the density at the nucleus by a straight line that is fitted to the measured shifts of 7 sites. So few sites make the known error itself unsure, and five of them are complex ions, which we calculated in salts of our own choice."]}, "run_times": {"this_property": ["r²SCAN single point with electric field gradients (28 atoms, 6×6×6 k-mesh): 86 s on 4 vCPUs (Intel Xeon).", "r²SCAN single point with electric field gradients on a coarser k-mesh as a check (28 atoms, 5×5×5 k-mesh): 23 s on 4 vCPUs (Intel Xeon).", "r²SCAN single point (28 atoms, 6×6×6 k-mesh): 17 s on 16 vCPUs (AMD EPYC).", "Together these used 12 vCPU-minutes."]}}